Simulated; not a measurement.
{"formula": "Sr3Se2S", "space_group": "P-3m1", "property": "surface energy and band edges", "of": {"face": "(1 0 -1 0)", "termination": "Se (out of SrSe), with Sr (out of SrSe) at 1.26 Å and SrS at 2.52 Å beneath it as cut"}, "method": {"name": "r²SCAN+rVV10 on a slab, with HSE06 for the band edges that are marked so", "program": "dft", "known_error": "In our tests on ten faces, ionisation energies were on average 0.4 eV off in HSE06 and 0.8 in r²SCAN, and up to 1.1 and 1.7 too low (MgO), and seven faces' affinities 0.3 and 0.4 eV off on average, and up to 0.9 and 1.2; the surface energy is untested."}, "notes": ["The band edges are the crystal's own, and leave out the face's states in the gap.", "The cut isn't flat, but goes round some atoms.", "The cut breaks 12.9 Sr–Se (3.11 Å) and 4.3 Sr–S (3.04 Å) bonds per nm², for the two new faces together.", "The slab is bare and stoichiometric. A learned potential (PET-OMat) chose its cut and starting positions, from which r²SCAN+rVV10 relaxed it, with its middle held. A reconstruction may have been missed.", "The remaining notes are on the crystal's structure and ground state.", "The gap in r²SCAN+rVV10 is typically 20 to 30% too narrow, by our tests."], "structure": {"cell": {"a": 4.359, "c": 10.686}, "sites": [["Sr", "1a", 0, 0, 0], ["Sr", "2d", "1/3", "2/3", 0.3406], ["Se", "2d", "1/3", "2/3", 0.8297], ["S", "1b", 0, 0, 0.5]], "relaxed_in": "r²SCAN+rVV10", "starting_structure": "a calculated one from the Open Quantum Materials Database", "slab": {"atoms": 36, "thickness_A": 22.6, "surface_cell": {"a": 4.36, "b": 10.69, "gamma": 90.0}}}, "values": {"surface_energy_J_per_m2": 1.16, "ionisation_energy_eV": 6.66, "electron_affinity_eV": 4.05, "ionisation_energy_hse06_eV": 6.97, "electron_affinity_hse06_eV": 3.86, "gap_at_face_eV": 1.15, "filled_surface_states_above_valence_top_eV": 1.46, "tensile_surface_stress_averaged_over_directions_N_per_m": -0.4, "outer_atoms_move_out_from_slab_middle_A": {"Se": -0.18}}, "ground_state": {"method": "r²SCAN+rVV10", "program": "dft", "energy_above_hull_meV_per_atom": 5, "magnetic_order": "none"}, "notes_on_the_results": {"notes": ["Another cut of this face gives 1.1 J/m²."]}, "run_times": {"this_property": ["The learned potential PET-OMat, first guess at the structure, which DFT may not use (6 atoms): 9 s on 4 vCPUs (AMD EPYC).", "The learned potential PET-OMat, screening and relaxations of candidate slabs, 3 runs (at most 128 atoms): from 34 s (1 face) to 96 s (14 faces) on 16 vCPUs (Intel Xeon), summing to 2.8 min.", "r²SCAN+rVV10 relaxation in a fixed cell, 10 runs (cell with vacuum): from 21 s (24 atoms, 8 k-points, 6 steps) to 60 s (72 atoms, 4 k-points, 4 steps) on 16 vCPUs (AMD EPYC), summing to 6.2 min.", "r²SCAN+rVV10 single point, 12 runs (cell with vacuum): from 12 s (24 atoms, 10 k-points) to 51 s (72 atoms, 6 k-points) on 16 vCPUs (AMD EPYC), summing to 4.9 min.", "r²SCAN+rVV10 single point, 6 runs: from 9 s (6 atoms, 80 k-points) to 22 s (24 atoms, 6 k-points, cell with vacuum) on 4 vCPUs (AMD EPYC), summing to 94 s.", "r²SCAN+rVV10 single point with band energies, 5 runs (cell with vacuum): from 37 s (36 atoms, 10 k-points, bands at 21 k-points) to 90 s (72 atoms, 6 k-points, bands at 17 k-points) on 16 vCPUs (AMD EPYC), summing to 5.0 min.", "r²SCAN+rVV10 single point with band energies, 2 runs (6 atoms, bands at 1 k-point): 5 s (50 k-points) and 6 s (81 k-points) on 4 vCPUs (AMD EPYC).", "HSE06 single point with band energies (6 atoms, 81 k-points, bands at 1 k-point): 8 s on 16 vCPUs (AMD EPYC).", "HSE06 single point, 5 runs (cell with vacuum): from 29 s (30 atoms, 3 k-points) to 2.1 min (48 atoms, 4 k-points) on 16 vCPUs, summing to 6.6 min.", "Together these used 7.0 vCPU-hours.", "These runs were for 5 cuts of its faces together."]}}